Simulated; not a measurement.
{"formula": "Na2NpO3", "space_group": "C2/m", "property": "magnetic ground state among collinear orders", "method": {"name": "r²SCAN+U (U = 1 eV on Np)", "program": "dft", "known_error": "Our tests don't give its error for the magnetic order of a compound of Np or Pu, and it can choose the wrong order, or give one to a crystal that really has none."}, "notes": ["The moments are spins alone, and a site's is that within a sphere whose radius is about 0.4 of its atom's shortest bond.", "The values with spin–orbit coupling rest on a further run, with no atom moved and the spins started along c. All the others leave it out. A small change in an actinide's spin doesn't show that the coupling matters little.", "The moments on neptunium are the spins alone, without the orbital moment, which opposes the spin and is usually as large or larger. The real moments on neptunium, and their order, may be quite different, or they may vanish.", "With spin–orbit coupling a gap in r²SCAN+U is usually too narrow, so it needn't be nearer the real one than the gap without."], "caution": "Some of these results are doubtful; see the notes after them.", "values": {"magnetic_order": "ferromagnetic", "kind_of_order_is_decided_in_this_method": false, "net_moment_μB_per_formula_unit": 3.0, "magnetisation_T": 0.41, "site_moments_μB": {"Np": 2.62}, "with_spin_orbit": {"sizes_of_spin_moments_μB": {"Np": 2.49}, "net_spin_moment_μB_per_formula_unit": 2.86}, "without_it_on_the_same_k_points": {"sizes_of_spin_moments_μB": {"Np": 2.62}, "net_spin_moment_μB_per_formula_unit": 3.0}, "list_of_orders": [{"order": "parallel spins", "energy_meV_per_magnetic_atom": 0}, {"order": "spins opposed in none of the Np–Np pairs at 3.46 Å and all at 5.84 Å", "energy_meV_per_magnetic_atom": 0.1}, {"order": "spins opposed in 1/3 of the Np–Np pairs at 3.46 Å and none at 5.84 Å", "energy_meV_per_magnetic_atom": 1.8}, {"order": "spins opposed in 1/3 of the Np–Np pairs at 3.46 Å and all at 5.84 Å", "energy_meV_per_magnetic_atom": 1.9}, {"order": "spins opposed in all of the Np–Np pairs at 3.46 Å and all at 5.84 Å", "energy_meV_per_magnetic_atom": 4.2}]}, "structure": {"cell": {"a": 6.002, "b": 10.352, "c": 5.863, "beta": 110.34}, "sites": [["Na", "2a", 0, 0, 0], ["Na", "2d", 0, 0.5, 0.5], ["Na", "4g", 0, 0.3432, 0], ["Np", "4h", 0, 0.1672, 0.5], ["O", "4i", 0.2123, 0, 0.7237], ["O", "8j", 0.2439, 0.1816, 0.2819]], "relaxed_in": "r²SCAN+U (U = 1 eV on Np)", "starting_structure": "a calculated one from the Alexandria database"}, "ground_state": {"method": "r²SCAN+U", "program": "dft", "energy_above_hull_meV_per_atom": 0}, "notes_on_the_results": {"notes": ["By their coarse meshes of k-points, the list's energies can be several meV off.", "The magnetic order is undecided, since the lowest states are too close to rank with confidence. One of them has opposed spins and no net moment, and the values are for another.", "This is the lowest state found from 14 collinear starts. The list's distances and energies, per Np, are from rougher runs with fewer k-points, on the structure relaxed from parallel spins. With the full k-points, and relaxed only where that promised a gain, the best other state lies 0.1 meV per Np higher. In the rougher runs, an opposed order at +1.9 meV per Np has a gap in r²SCAN+U that is 0.13 eV wider than parallel spins'. The list leaves out further states, from +1.9 up.", "The electrons with a U may settle in several states, and this is the lowest that a search found in this cell. A run that starts from free atoms' orbitals, with high parallel spins, ends instead in another insulating state. That lies 26 meV per atom above the lowest state that a search of the orbitals finds, with both on a starting guess that a learned potential had relaxed and DFT hadn't."]}}